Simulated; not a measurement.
{"formula": "LaSi2", "space_group": "I4_1/amd", "property": "relaxed structure and ground state", "method": {"name": "vdW-DF2", "program": "VASP 6.6.1", "in_general": "The crystal is relaxed with density functional theory in VASP, a plane-wave PAW code, using vdW-DF2, a nonlocal van der Waals functional, with spin. DFT starts from a learned potential's guess (PET-MAD or PET-OMat) where that lies near the starting structure, and from the starting structure too where the guess goes far. A few collinear magnetic orders are tried wherever a moment survives, and the relaxation keeps the starting symmetry unless such an order lowers it. All this is at 0 K, for perfectly ordered crystals, without zero-point energy, spin–orbit coupling or a Hubbard U. VASP gives the energies, forces and stresses, and our own optimiser moves the atoms and the cell, with the stress corrected for the finite cutoff."}, "values": {"volume_Å3_per_atom": 23.73, "density_g_per_cm3": 4.55, "formation_energy_eV_per_atom": -0.44, "band_gap_eV": 0.0, "magnetic_order": "none"}, "structure": {"origin_choice": 2, "cell": {"a": 4.531, "c": 13.876}, "sites": [["La", "4a", 0, 0.75, 0.125], ["Si", "8e", 0, 0.25, 0.2896]], "relaxed_in": "vdW-DF2", "starting_structure": "a calculated one from the Materials Project", "before_relaxation": {"space_group": "I4_1/amd", "origin_choice": 2, "cell": {"a": 4.388, "c": 13.61}, "sites": [["La", "4a", 0, 0.75, 0.125], ["Si", "8e", 0, 0.25, 0.2892]]}}, "notes_on_the_results": {"notes": ["Relaxed LaSi₂: space group I4_1/amd, 6 atoms in the primitive cell, 23.73 Å³ per atom, 4.55 g/cm³", "Neighbours: La has 12 Si (4 at 3.22 and 8 at 3.42 Å). Si has 3 Si (1 at 2.37 and 2 at 2.52 Å) and 6 La (2 at 3.22 and 4 at 3.42 Å).", "Formation energy: −0.440 eV per atom, from double hcp La (space group P6_3/mmc) and Si (space group Fd-3m).", "Magnetism: no moments. No lower state came from starting with parallel spins.", "Band gap (vdW-DF2): none, so it is a metal. The density of states at the Fermi level, averaged over about 0.1 eV, is 0.48 per eV per atom."]}, "run_times": {"this_calculation": ["VASP, vdW-DF2 single point, 4 runs (6 atoms): from 22 s (147 k-points, light settings) to 63 s (288 k-points) on 16 vCPUs, summing to 2.5 min.", "The learned potential PET-OMat, finite-difference Hessian to precondition DFT's relaxation, 2 runs (6 atoms): 8 to 9 s each on 4 vCPUs (AMD EPYC).", "VASP, vdW-DF2 relaxation, 2 runs (6 atoms): 1.7 min (147 k-points, 4 steps) and 2.2 min (288 k-points, 3 steps) on 16 vCPUs.", "VASP, vdW-DF2 single point with band energies (6 atoms, 288 k-points, bands at 87 k-points): 94 s on 16 vCPUs (AMD EPYC).", "Together these used 2.1 vCPU-hours."]}}